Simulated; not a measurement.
{"formula": "ZnSc2S4", "space_group": "Fd-3m", "property": "point defect", "of": {"defect": "Zn on S's site"}, "method": {"name": "DD-RSH-CAM supercell at one k-point, with the atoms held where r²SCAN left them after a search in PBEsol, and corrected for its size", "program": "VASP 6.6.1, with our DFT code for the band gap and the permittivities, and pydefect 0.10.1 for the correction", "known_error": "This sort of defect wasn't checked systematically, but donors' levels deeper than 0.1 eV were 0.4 eV from measured ones on average, and anion vacancies' 0.2 eV."}, "notes": ["Only the nearest neighbours are listed, so longer bonds may be left out.", "A shallow level's depth isn't the hybrid's own, since the model takes its mass and permittivity from the study in r²SCAN."], "caution": "Some of these results are doubtful; see the notes after them.", "values": {"host_band_gap_eV": 2.03, "stable_charges": null, "transition_levels": [{"charges": "+2/+1", "above_valence_band_eV": 1.96, "below_conduction_band_eV": 0.07, "kind": "shallow donor"}, {"charges": "+1/0", "above_valence_band_eV": 2.01, "below_conduction_band_eV": 0.02, "kind": "shallow donor"}]}, "structure": {"origin_choice": 2, "cell": {"a": 10.491}, "sites": [["Zn", "8a", 0.125, 0.125, 0.125], ["Sc", "16d", 0.5, 0.5, 0.5], ["S", "32e", 0.2545, 0.2545, 0.2545]], "relaxed_in": "r²SCAN", "starting_structure": "a calculated one from the Materials Project"}, "ground_state": {"method": "r²SCAN", "program": "our DFT code", "energy_above_hull_meV_per_atom": 3, "magnetic_order": "none"}, "notes_on_the_results": {"notes": ["Charges from +2 to −4 were calculated, in a supercell of 56 atoms whose images lie 10.5 Å apart. There, at one mean-value k-point, away from Γ, VASP relaxed 14 defect structures with PBEsol, and then, with r²SCAN, the best at each charge that the defect held. A relaxation stops, often at its first step in the second functional, once it is predicted to gain under 4 meV more in the first or 8 meV in the second, and that gain is counted. One that runs out of steps may have up to 50 meV left. The size correction (after Kumagai and Oba) uses a static permittivity of 15.4.", "VASP then ran DD-RSH-CAM on two of the defect's structures and on the perfect cell, with the atoms held. Those are the states that were stable in r²SCAN or might become so, and the hybrid hasn't tested any other charge. The valence-band top is the perfect cell's highest level, moved by r²SCAN's step from its k-point to the true top, and the gap of 2.0 eV is DD-RSH-CAM's by our DFT code. DD-RSH-CAM's share of exact exchange falls from 100% at short range to 15% at long range, which is the inverse of the crystal's electronic permittivity, and is half way between at 0.4 Å.", "The study in r²SCAN has these doubts. A separate search, for the crystal's doping limits, found this defect lower, with a formation energy at the valence-band top of −1.83 eV at a charge of +4. So which charges are stable isn't settled, nor is any level or energy that this undercuts. The hybrid ran only on its structures, so a level beside a charge of +4 isn't settled here either.", "As the Fermi level rises through the gap, the defect's charge seems to go from +2 to +1, then 0. (+2/+1) is shallow: no deeper state of its electron was found, and a hydrogen-like model with a calculated band mass of 0.32 free-electron masses binds it by roughly 0.073 eV. (+1/0) is shallow: no deeper state of its electron was found, and a hydrogen-like model with a calculated band mass of 0.32 free-electron masses binds it by roughly 0.018 eV. No negative state was found to be stable in the gap.", "Counting from the valence-band top, the study from r²SCAN's energies, in HSE06's gap of 1.6 eV, has (+2/+1) shallow, about 0.073 eV from the conduction-band bottom by a hydrogen-like model; (+1/0) shallow, about 0.018 eV from the conduction-band bottom by a hydrogen-like model.", "At a charge of +2, it has 2 Zn at 2.67 to 3.53 Å, 3 Sc at 2.97 to 3.70 Å and 2 S at 2.97 Å, where S had 1 Zn at 2.35 Å and 3 Sc at 2.58 Å, and lies 1.0 Å off the site.", "In DD-RSH-CAM some of the charge is in a band at a charge of +1, so that state is left out.", "These further numbers aren't settled. A state at a charge of +1 isn't counted, since some of the charge is in a band. If it is counted, then by DD-RSH-CAM's own states, at +2 and +1, (+2/+1) lies 0.10 eV inside the conduction band. The energy of so spread an electron depends on the cell. At its one k-point, the perfect crystal's lowest empty level lies 0.63 eV above the conduction-band bottom, and the electron gains up to 0.25 eV by exchange with itself.", "The remaining notes are on the crystal's structure and ground state.", "Learned potentials relaxed some other structures of this formula and put them higher, and DFT didn't calculate them, so one may still be lower.", "At its size, the gap in r²SCAN is typically 20 to 40% too narrow, by our tests, and can be under half the real one."]}, "run_times": {"this_property": ["Our DFT code, r²SCAN DFPT permittivity and Born charges with their ground state (14 atoms, 5×5×5 k-mesh, further k-points of its own for the field's response): 22 s on 16 vCPUs (AMD EPYC).", "Our DFT code, RPA@r²SCAN dielectric matrix at one q-point with its ground state (14 atoms, 4 k-points, 1,204 empty bands, 150 eV screening cutoff): 31 s on 16 vCPUs (AMD EPYC).", "Our DFT code, DD-RSH-CAM single point (14 atoms, 4×4×4 k-mesh): 58 s on 16 vCPUs (AMD EPYC).", "Our DFT code, r²SCAN single point (14 atoms, 3×3×3 k-mesh): 7 s on 4 vCPUs (AMD EPYC).", "Our DFT code, HSE06 single point (14 atoms, 4×4×4 k-mesh): 33 s on 16 vCPUs (AMD EPYC).", "Our DFT code, r²SCAN single point with band energies (14 atoms, 4×4×4 k-mesh, bands at 4 k-points): 10 s on 4 vCPUs (AMD EPYC).", "Our DFT code, r²SCAN DFPT Γ-point phonons, permittivity and Born charges with their ground state (14 atoms, 5×5×5 k-mesh, further k-points of its own for the field's response): 49 s on 16 vCPUs (AMD EPYC).", "pydefect, finite-size charge corrections, 14 runs: 2 to 4 s each on 4 vCPUs, summing to 37 s.", "Its runs, timed or not, include those on the perfect crystal, and the semilocal search for the defect's structures."]}}